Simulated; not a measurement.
{"formula": "Tl3Ce3InS8", "space_group": "R-3m", "property": "orbital make-up of the electronic states", "method": {"name": "r²SCAN+rVV10, with Löwdin's projections of the states", "program": "our DFT code", "known_error": "In our tests on 61 crystals, our DFT code and VASP agreed within 0.05 eV on a centre and 1 point on a share nine times in ten, but another choice of orbitals often changes a share by 10 to 60% of itself, and typically moves a centre by 0.1 eV, or by 0.3 for an early metal's d and 0.7 for a metal's p."}, "notes": ["Our DFT code projects the states on free atoms' orbitals, made orthogonal by Löwdin's method, and our own script averages over energy, so counts and shares are approximate.", "A shell's centre is the mean energy of the middle 80% of its filled states, over all its element's atoms, and its marks are the means around their 10% and 90% points. Its count includes its share of the bonds, so a formally empty shell has one too.", "Densities of states are of both spins, and are converged to about 5%, except beside narrow peaks and in dips. Those at the Fermi level are averaged over about 0.1 eV, so beside a steep edge they take in its tail.", "Most metals' empty p shells aren't projected on, so their neighbours' counts and shares take in part of that weight.", "The d shell of Ce is wide enough to take in part of the neighbours' states, so its weight in the filled states and at the Fermi level can be too high.", "These states are calculated without spin–orbit coupling, which would split Ce 4f, In 5p and Tl 6p.", "The remaining notes are on the crystal's structure and ground state.", "r²SCAN leaves the 4f electron of trivalent Ce at the Fermi level, which can make an insulator a metal. A partly filled 4f shell has several states in r²SCAN, and a calculation can end in one that is up to 0.1 eV per atom above the lowest.", "r²SCAN+rVV10 can give a metal moments that are too large, or that the real one lacks, and can choose the wrong order."], "caution": "The crystal's structure or ground state is in some doubt; see the notes after the results.", "values": {"filled_shells": {"Tl 6s": {"electrons_per_atom": 1.9, "centre_eV": -4.63, "lower_mark_eV": -6.1, "upper_mark_eV": -1.3}, "Tl 6p": {"electrons_per_atom": 0.9, "centre_eV": null, "lower_mark_eV": null, "upper_mark_eV": -2.0}, "Ce 5d": {"electrons_per_atom": 1.9, "centre_eV": null, "lower_mark_eV": null, "upper_mark_eV": -1.8}, "Ce 4f": {"electrons_per_atom": 1.1, "centre_eV": -0.62, "lower_mark_eV": -2.4, "upper_mark_eV": 0.0}, "In 5s": {"electrons_per_atom": 0.9, "centre_eV": -6.39, "lower_mark_eV": -12.7, "upper_mark_eV": -5.4}, "In 5p": {"electrons_per_atom": 1.5, "centre_eV": null, "lower_mark_eV": null, "upper_mark_eV": -2.8}, "S 3p": {"electrons_per_atom": 4.6, "centre_eV": -2.57, "lower_mark_eV": -4.4, "upper_mark_eV": -1.5}}, "states_at_the_fermi_level_per_eV_per_atom": 0.98, "mean_states_per_eV_per_atom_in_ranges_from_the_fermi_level": {"−1.5 to 0 eV": 0.34, "−0.3 to 0 eV": 0.44, "0 to 0.3 eV": 0.22, "0 to 1.5 eV": 1.15}, "shares_at_the_fermi_level_percent": {"Ce 4f": 99}, "states_at_the_fermi_level_per_eV_per_atom_of_its_element": {"Tl 6s": 0.003, "Tl 6p": 0.006, "Ce 5d": 0.011, "Ce 4f": 4.87, "In 5s": 0.002, "In 5p": 0.001, "S 3p": 0.006}}, "structure": {"cell": {"a": 8.117, "c": 22.392}, "sites": [["Tl", "9d", 0.5, 0, 0.5], ["Ce", "9e", 0.5, 0, 0], ["In", "3a", 0, 0, 0], ["S", "6c", 0, 0, 0.265], ["S", "18h", 0.1599, 0.8401, 0.0658]], "relaxed_in": "r²SCAN+rVV10", "starting_structure": "a calculated one from the Alexandria database"}, "ground_state": {"method": "r²SCAN+rVV10", "program": "our DFT code", "energy_above_hull_meV_per_atom": 72, "magnetic_order": "ferrimagnetic", "kind_of_order_is_decided_in_this_method": false}, "notes_on_the_results": {"notes": ["Part of Tl 6p lies far down, among the s bands, which pull its lower mark down to −12.4 eV, and can pull its centre too, which comes out at −4.57 eV, so neither is given as a value.", "Part of Ce 5d lies far down, among the s bands, which pull its lower mark down to −12.4 eV, and can pull its centre too, which comes out at −4.10 eV, so neither is given as a value.", "Part of In 5p lies far down, among the s bands, which pull its lower mark down to −12.5 eV, and can pull its centre too, which comes out at −6.18 eV, so neither is given as a value.", "Energies are from the Fermi level, and states are counted down to −12 eV, or −17 for Tl 6s, Tl 6p, Ce 5d, In 5s, In 5p and S 3p. A shell may have gaps between its marks, so its centre is a mean and needn't be a level. Weight in a distant band can pull a mark far out, and the centre too.", "Within 1.5 eV of the Fermi level the density of states, per eV and atom and averaged over about 0.1 eV, is highest (4.46) at +1.45 eV. Unaveraged, it is under 0.002, as in a gap or a very light band, from about −0.71 to −0.06 eV.", "The remaining notes are on the crystal's structure and ground state.", "The magnetic order is undecided, since the lowest states are too close to rank with confidence.", "The magnetic order is in doubt, since the runs that ranked the orders may have filled the orbitals differently.", "The ground state's Fermi level lies less than 0.1 eV above a gap of about 0.7 eV, with 2 electrons between them for every 15 atoms, and less than 0.1 eV below a gap of about 0.6 eV, with 1 hole between them for every 15 atoms."]}, "run_times": {"this_property": ["Our DFT code, r²SCAN+rVV10 single point with density of states (15 atoms, 6×6×6 k-mesh, 10×10×10 k-mesh for the density of states, spin-polarised): 23 min on 16 vCPUs (Intel Xeon)."]}}